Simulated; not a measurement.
{"reaction": "[MoO₂(OH)₂(H₂O)] + C₂H₅NO₂ ⇌ [MoO₂(C₂H₄NO₂)(OH)(H₂O)] + H₂O", "what": "Exchange of hydroxide, oxide or water for C₂H₅NO₂, to give Mo(VI) with 1 × acetohydroxamate, at a net charge of 0", "ligand": {"name": "acetohydroxamate", "as_a_neutral_molecule": "C₂H₅NO₂", "SMILES_without_its_movable_protons,_and_with_its_donors_numbered": "CC(=[O:1])[N-:3][O-:2]"}, "about": "An equilibrium in water at 25 °C and infinite dilution, of the sort that decides what wet etches, cleans and polishes dissolve and keep in solution. A complex here has one central atom, and is given in its lowest form found, with whatever number of bound waters that has. Ions and ligands are crossed to fill series, so many of these species would really precipitate, polymerise or react further, or form too slowly to be seen, and none of that is considered.", "series": ["Exchange of hydroxide, oxide or water for C₂H₅NO₂, to give M(VI) with 1 × acetohydroxamate, at a net charge of 0", "Exchange of hydroxide, oxide or water for L, with a charge of 0, to give Mo(VI) with 1 × L, at a net charge of 0", "Exchange of hydroxide, oxide or water for C₂H₅NO₂, to give Mo(VI) with n × acetohydroxamate, at a net charge of 0", "Exchange of hydroxide, oxide or water for C₂H₅NO₂, to give Mo(VI) with 1 × acetohydroxamate, at a net charge of q"], "method": {"solvent": "There are two models of the water, both inside a continuum. The fuller one gives each solute 12 explicit outer waters, beyond any that are bound to its centre. The other has no outer waters. The continuum has no hydrogen bonds, and hydrates small or highly charged ions too weakly, so without outer waters a reaction that neutralises charge is often too favourable by many powers of ten.", "structures": "The learned potential OrbMol-v2, with a cheap continuum and corrections from DFT, searched the number of bound waters, the donors, the protons' places, the shape and the conformation. The lowest forms were then relaxed in B3LYP-D4 by PySCF, in C-PCM water with SMD's radii, with def2-SVP on H to F, def2-TZVP on heavier atoms (less the main groups' f functions), and diffuse functions on N, chalcogens and halogens. They were ranked by their free energy in ωB97M-V, the main method, less 8 kJ/mol for each bound water, which is our estimate of its gain from outer waters. The lowest was given outer waters, as were any close second and any likely form with one or two more bound waters, which may last only among outer ones. The lowest of those was then taken, by that method and the potential's vibrations, or by DFT's own where those were in doubt. It's used in every method. The model with no outer waters uses the form from which that cluster was begun, which needn't be its own lowest. Except under its clusters, a species is described below as it is with no outer waters.", "outer_waters": "The learned potential searched about 250 arrangements of the outer waters on that form, and B3LYP-D4 relaxed the whole of the likeliest cluster in which the solute keeps its protons and ligands. Its vibrations are from one-sided differences of DFT's forces, less the potential's estimate of their anharmonic error. A solute X has the chemical potential of X(H₂O)₁₂, less that of (H₂O)₁₂ at a twelfth of the liquid's concentration. One minimum so stands for the liquid's many arrangements. Bound waters may come off as it relaxes, which leaves more than 12 outer ones, and those further ones are subtracted at water's own chemical potential. The solute's conformation isn't searched again among the waters, so it may keep an inner hydrogen bond that they would really open. A free ligand, or an ion with only water's ligands, usually has the mean of two or three independent searches. Any CCSD(T) value with outer waters is ωB97M-V's, plus what CCSD(T) changes in the reaction without them, in which each proton is for this counted as H₃O⁺ less H₂O. There is none if a species has another form among the waters.", "free_energies": "All methods share the terms for nuclear motion: a rigid rotor with B3LYP-D4's unscaled harmonic vibrations, from differences of its forces, with Grimme's free-rotor entropy for modes under about 100 cm⁻¹. Small imaginary wavenumbers, which waters' nearly free turns often give, count as real. The terms include the spin's multiplicity and the symmetry number, which for a complex and its clusters is that of its donors on the nearest ideal polyhedron, halved if it's chiral and its ligand isn't. A linear complex has the whole molecule's, if that is larger. Other forms, conformers and orbital degeneracy aren't counted. Solutes are at 1 mol/L, and water is the pure liquid.", "stand_ins": "So it searched again, with a closed-shell element standing in for the centre, for the outer waters of [MoO₂(OH)₂(H₂O)], and for the outer waters of [MoO₂(C₂H₄NO₂)(OH)(H₂O)]. DFT relaxed both results with the real element, and the second was taken if it was clearly lower or a new form.", "energies": "Final energies are single points by PySCF, in the def2-TZVPD basis with density fitting, in SMD's continuum of water at 25 °C, with SMD18's radii for Br and I and at least 2 Å for each metal. Elements past Kr have def2's scalar-relativistic core potentials, and there is no other relativity, no spin–orbit coupling and no counterpoise correction. The second continuum is C-PCM, with 1.2 times the van der Waals radii (1.32 Å for H, and at least 2.4 Å for metals) and no surface tensions. The values in a vacuum are on the same structures. There most ions with two or more negative charges don't bind their last electrons, which only the basis holds in. CCSD(T) is a composite estimate of its basis limit in a vacuum, with ωB97M-V's solvation energy added: Hartree–Fock in quadruple zeta, MP2's correlation extrapolated from triple and quadruple zeta (both by PySCF), and Psi4's DLPNO-CCSD(T) less its local MP2 in triple zeta, with its normal cut-offs, but for a tight one on pairs and looser ones on triples. The bases are jun-cc-pV(n+d)Z for H, B to F and Al to Cl, cc-pwCVnZ for the d block, and aug-cc-pwCVnZ less its highest diffuse shell for the heavier p block, with core potentials from Cu on. The d block's outer cores and the heavier p block's d shells are correlated, and other cores are frozen. On 14 small reactions of ours, the local approximation was 0.014 eV (0.6% of their mean size) from canonical CCSD(T) on average, and at most 0.04 eV (3%), and bound every complex a little too weakly. The local approximation can err more for a metal's oxo ions than for other species. On seven such reactions it was within 0.04 eV of canonical CCSD(T) for four, and off by 1.0, 2.2 and 2.3 powers of ten for the rest, the last being for HMnO₄'s pKa with no outer waters, which it puts at −2.0 against the canonical −4.3 (about 50% off).", "water": "With outer waters, a water molecule's chemical potential is the step from (H₂O)₁₂ to (H₂O)₁₃, by the means of about 16 searches of each. Without them, it's that of one molecule in the continuum, at 55.34 mol/L.", "properties": "Charges, spins and Wiberg's bond orders are of ωB97M-V's orbitals in SMD, in intrinsic atomic orbitals that are built on the free atoms' Hartree–Fock orbitals. The frontier levels are that calculation's too, where the lowest empty one is often a diffuse state, and the dipole is about the centre of mass.", "tests": "Of 464 species that were searched again with twice the starts, 13 came out over 14 kJ/mol lower with outer waters, which is 2.5 powers of ten in a constant, and 13 as much higher. The largest fall was 25 kJ/mol. Of 925 searches of outer waters on ions that had several, 1 ended over 25 kJ/mol above their middle one, or the lower of two. Such a stray is left out, but wouldn't be noticed in a complex with a ligand, which nearly always has only one. In 189 reactions with no outer waters, ωB97M-V/def2-QZVPPD was 2.9 kJ/mol from the main method on average (4.2% of their free energies' mean size). In 189 reactions with no outer waters, ωB97M-V by Psi4 was 0.9 kJ/mol from the main method on average (1.3% of their free energies' mean size).", "runs": "The runs below include those on rival forms, whose warnings needn't apply to the forms that are used."}, "results": [{"model": "with 12 outer waters", "equation": "[MoO₂(OH)₂(H₂O)] + C₂H₅NO₂ ⇌ [MoO₂(C₂H₄NO₂)(OH)(H₂O)] + H₂O", "known_error": "We found too few measured constants of this sort to check it. As a rough guide, this is the check of our binding constants. Against 553 binding constants that were measured, or follow from measured constants, ωB97M-V's values with 12 outer waters were 2.5 powers of ten off on average (50% of their mean size), with a mean error of +1.8.", "scatter": "Independent searches of one solute's outer waters scatter by about 6 kJ/mol, which here is a standard deviation of about 1.4 in the value.", "log₁₀ K of exchange": {"ωB97M-V": 8.7, "PBE0-D3(BJ)": 7.7, "r²SCAN-D4": 9.8}}, {"model": "with no outer waters", "equation": "[MoO₂(OH)₂(H₂O)] + C₂H₅NO₂ ⇌ [MoO₂(C₂H₄NO₂)(OH)(H₂O)] + H₂O", "known_error": "We found too few measured constants of this sort to check it. As a rough guide, this is the check of our binding constants. Against 553 binding constants that were measured, or follow from measured constants, ωB97M-V's values with no outer waters were 9.3 powers of ten off on average (185% of their mean size), with a mean error of +9.3.", "log₁₀ K of exchange": {"ωB97M-V": 6.4, "PBE0-D3(BJ)": 6.1, "r²SCAN-D4": 7.2, "LC-ωPBE-D3(BJ)": 6.7}, "in_another_continuum": {"ωB97M-V in C-PCM": 7.4}}], "free_energy's_parts_kJ_per_mol": {"ωB97M-V energy in a vacuum": -61.1, "ωB97M-V SMD solvation": 1.5, "B3LYP-D4 nuclear motion, with spin and symmetry": 22.9, "total with no outer waters": -36.7, "ωB97M-V change to the model with outer waters": -12.7, "total with 12 outer waters": -49.4}, "species": [{"species": "[MoO₂(OH)₂(H₂O)]", "spin": "singlet", "coordination_number": 5, "shape": "distorted trigonal bipyramidal", "opposite_each_other": ["H₂O and O"], "bonds_to_the_centre": [{"donor": "O", "B3LYP-D4_lengths_Å": [1.7, 1.703], "ωB97M-V_bond_orders": [1.75, 1.68]}, {"donor": "OH", "B3LYP-D4_lengths_Å": [1.896, 1.897], "ωB97M-V_bond_orders": [0.8, 0.8]}, {"donor": "H₂O", "B3LYP-D4_lengths_Å": [2.483], "ωB97M-V_bond_orders": [0.14]}], "ωB97M-V_charges_e": {"Mo": 1.93, "O, on average": -0.63, "OH, on average": -0.39, "H₂O": 0.1}, "most_positive_proton": {"on": "O", "ωB97M-V_charge_e": 0.43, "B3LYP-D4_bond_length_Å": 0.971}, "ωB97M-V_levels_eV": {"highest filled": -11.196, "lowest empty": 0.038}, "ωB97M-V_dipole_D": 10.47, "ωB97M-V_SMD_solvation_energy_kJ_per_mol": -120.3, "CCSD_T1_diagnostic": 0.0241, "B3LYP-D4_zero_point_energy_kJ_per_mol": 149.5, "symmetry_number": 1, "searched": {"relaxations by the learned potential": 264, "constitutions ranked by DFT": 19, "forms that DFT began to relax": 7}, "other_forms": [{"form": "[MoO₂(OH)₂]", "spin": "singlet", "shape": "tetrahedral", "donors": {"O": 2, "OH": 2}, "free_energy_above_it_with_no_outer_waters_kJ_per_mol": {"ωB97M-V": -6.1, "PBE0-D3(BJ)": -9.2, "r²SCAN-D4": -2.3, "LC-ωPBE-D3(BJ)": -9.4}}, {"form": "[MoO₂(OH)₂(H₂O)₂]", "spin": "singlet", "shape": "octahedral", "donors": {"O": 2, "OH": 2, "H₂O": 2}, "free_energy_above_it_with_no_outer_waters_kJ_per_mol": {"ωB97M-V": 10.7, "PBE0-D3(BJ)": 14.3, "r²SCAN-D4": 7.0, "LC-ωPBE-D3(BJ)": 12.9}}], "forms_compared_with_outer_waters": {"about": "Each is from its own search, and as DFT left it. Their free energies are by ωB97M-V and the learned potential's vibrations, and are unsure by about 10 kJ/mol. ", "forms": [{"form": "[MoO₂(OH)₂(H₂O)]", "spin": "singlet", "shape": "trigonal bipyramidal", "donors": {"O": 2, "OH": 2, "H₂O": 1}, "free_energy_kJ_per_mol": 0}, {"form": "[MoO₂(OH)₂(H₂O)₂]", "spin": "singlet", "shape": "octahedral", "donors": {"O": 2, "OH": 2, "H₂O": 2}, "free_energy_kJ_per_mol": 9}]}, "its_clusters_with_outer_waters": [{"hydrogen_bonds_given_to_the_outer_waters": 4, "hydrogen_bonds_taken_from_them": 5, "ωB97M-V_charge_on_them_e": 0.09, "B3LYP-D4_bonds_to_the_centre_Å": {"O": [1.704, 1.709], "OH": [1.871, 1.904], "H₂O": [2.471]}, "ωB97M-V_chemical_potential_less_that_with_no_outer_waters_kJ_per_mol": 11.8}, {"hydrogen_bonds_given_to_the_outer_waters": 4, "hydrogen_bonds_taken_from_them": 5, "ωB97M-V_charge_on_them_e": 0.13, "B3LYP-D4_bonds_to_the_centre_Å": {"O": [1.706, 1.715], "OH": [1.875, 1.879], "H₂O": [2.465]}, "ωB97M-V_chemical_potential_less_that_with_no_outer_waters_kJ_per_mol": 10.9}]}, {"species": "C₂H₅NO₂", "spin": "singlet", "the_ligands'_movable_protons_are_on": {"amide N": 1, "O on N": 1}, "most_positive_proton": {"on": "O", "ωB97M-V_charge_e": 0.414, "B3LYP-D4_bond_length_Å": 0.982}, "ωB97M-V_most_negative_donor's_charge_e": -0.68, "ωB97M-V_levels_eV": {"highest filled": -9.437, "lowest empty": 1.103}, "ωB97M-V_dipole_D": 4.94, "ωB97M-V_SMD_solvation_energy_kJ_per_mol": -39.8, "CCSD_T1_diagnostic": 0.0153, "B3LYP-D4_zero_point_energy_kJ_per_mol": 201.1, "symmetry_number": 1, "searched": {"relaxations by the learned potential": 132, "constitutions ranked by DFT": 3, "forms that DFT began to relax": 4}, "its_clusters_with_outer_waters": [{"hydrogen_bonds_given_to_the_outer_waters": 2, "hydrogen_bonds_taken_from_them": 3, "ωB97M-V_charge_on_them_e": -0.04, "ωB97M-V_chemical_potential_less_that_with_no_outer_waters_kJ_per_mol": 6.0}, {"hydrogen_bonds_given_to_the_outer_waters": 2, "hydrogen_bonds_taken_from_them": 3, "ωB97M-V_charge_on_them_e": 0.0, "ωB97M-V_chemical_potential_less_that_with_no_outer_waters_kJ_per_mol": 9.5}, {"hydrogen_bonds_given_to_the_outer_waters": 2, "hydrogen_bonds_taken_from_them": 3, "ωB97M-V_charge_on_them_e": -0.02, "ωB97M-V_chemical_potential_less_that_with_no_outer_waters_kJ_per_mol": 3.8}]}, {"species": "[MoO₂(C₂H₄NO₂)(OH)(H₂O)]", "spin": "singlet", "coordination_number": 6, "shape": "distorted octahedral", "opposite_each_other": ["H₂O and O", "O and carbonyl O of C₂H₄NO₂"], "bonds_to_the_centre": [{"donor": "O on N of C₂H₄NO₂", "B3LYP-D4_lengths_Å": [2.035], "ωB97M-V_bond_orders": [0.55]}, {"donor": "carbonyl O of C₂H₄NO₂", "B3LYP-D4_lengths_Å": [2.209], "ωB97M-V_bond_orders": [0.3]}, {"donor": "O", "B3LYP-D4_lengths_Å": [1.705, 1.708], "ωB97M-V_bond_orders": [1.72, 1.71]}, {"donor": "OH", "B3LYP-D4_lengths_Å": [1.907], "ωB97M-V_bond_orders": [0.78]}, {"donor": "H₂O", "B3LYP-D4_lengths_Å": [2.454], "ωB97M-V_bond_orders": [0.14]}], "ωB97M-V_charges_e": {"Mo": 1.86, "C₂H₄NO₂": -0.33, "O, on average": -0.62, "OH": -0.39, "H₂O": 0.1}, "the_ligands'_movable_protons_are_on": {"amide N": 1}, "most_positive_proton": {"on": "O", "ωB97M-V_charge_e": 0.426, "B3LYP-D4_bond_length_Å": 0.971}, "ωB97M-V_levels_eV": {"highest filled": -9.483, "lowest empty": 0.066}, "ωB97M-V_dipole_D": 14.25, "ωB97M-V_SMD_solvation_energy_kJ_per_mol": -127.9, "CCSD_T1_diagnostic": 0.0227, "B3LYP-D4_zero_point_energy_kJ_per_mol": 293.9, "symmetry_number": 0.5, "searched": {"relaxations by the learned potential": 176, "constitutions ranked by DFT": 29, "forms that DFT began to relax": 9}, "other_forms": [{"form": "[MoO₂(C₂H₄NO₂)(OH)]", "spin": "singlet", "shape": "square pyramidal", "donors": {"carbonyl O of C₂H₄NO₂": 1, "O on N of C₂H₄NO₂": 1, "OH": 1, "O": 2}, "the_ligands'_movable_protons_are_on": {"amide N": 1}, "free_energy_above_it_with_no_outer_waters_kJ_per_mol": {"ωB97M-V": 0.8, "PBE0-D3(BJ)": -4.1, "r²SCAN-D4": 2.8, "LC-ωPBE-D3(BJ)": -2.5}}], "B3LYP-D4_harmonic_wavenumbers_cm⁻¹": "73 107 117 136 152 160 175 197 213 224 246 267 293 325 329 375 424 457 496 536 536 615 633 689 727 909 969 1001 1035 1040 1143 1325 1366 1413 1424 1553 1580 1618 3050 3137 3167 3565 3754 3760 3829", "B3LYP-D4_atoms_Å": "Mo 0.000 0.000 0.000; C -4.212 -0.580 1.276; C -2.899 -0.203 0.686; O -1.797 -0.714 1.068; N -2.824 0.698 -0.275; O -1.595 1.023 -0.744; H -5.039 -0.033 0.805; H -4.361 -1.663 1.149; H -4.190 -0.364 2.355; O 0.028 -1.315 -1.085; O 0.938 -0.722 1.494; O -0.325 1.715 1.725; O 1.086 1.151 -0.643; H -3.611 1.216 -0.669; H -0.828 2.480 1.403; H 0.689 -1.614 1.792; H -0.829 1.387 2.487", "its_clusters_with_outer_waters": [{"hydrogen_bonds_given_to_the_outer_waters": 4, "hydrogen_bonds_taken_from_them": 5, "ωB97M-V_charge_on_them_e": 0.12, "B3LYP-D4_bonds_to_the_centre_Å": {"O on N of C₂H₄NO₂": [2.026], "carbonyl O of C₂H₄NO₂": [2.242], "O": [1.726, 1.726], "OH": [1.857], "H₂O": [2.318]}, "ωB97M-V_chemical_potential_less_that_with_no_outer_waters_kJ_per_mol": -3.9}], "the_first_cluster's_B3LYP-D4_atoms_Å": "Mo 0.000 0.000 0.000; C -3.952 -1.707 1.144; C -2.754 -1.068 0.535; O -1.565 -1.301 0.941; N -2.884 -0.221 -0.462; O -1.757 0.349 -0.946; H -4.876 -1.374 0.655; H -3.859 -2.800 1.054; H -3.985 -1.455 2.215; O 0.531 -1.329 -0.965; O 0.996 -0.280 1.542; O -1.046 1.456 1.470; O 0.695 1.399 -0.733; H -3.764 0.218 -0.798; H -1.795 2.005 1.119; H 1.175 -1.197 1.954; H -1.322 1.091 2.349; O 1.398 -2.609 2.602; H 0.529 -2.675 3.055; H 1.306 -3.176 1.793; O -1.213 -2.246 3.469; H -1.861 -2.914 3.738; H -1.410 -2.044 2.524; O 1.082 -3.885 0.211; H 0.169 -4.258 0.209; H 0.982 -3.043 -0.276; O 1.555 3.691 0.668; H 1.248 2.874 0.219; H 1.099 3.681 1.524; O -1.533 -2.933 -2.114; H -0.828 -2.334 -1.793; H -2.307 -2.362 -2.232; O -1.589 -4.676 0.022; H -2.071 -4.265 0.756; H -1.697 -4.049 -0.734; O -3.273 2.770 -3.329; H -2.452 3.010 -2.836; H -2.983 2.160 -4.024; O 0.457 5.552 -1.050; H 0.882 4.980 -0.364; H -0.022 6.231 -0.551; O -2.917 3.084 0.354; H -2.316 3.286 -0.402; H -3.666 2.614 -0.066; O -1.125 3.410 -1.745; H -0.503 2.697 -1.500; H -0.620 4.246 -1.595; O -4.731 1.614 -1.346; H -4.292 2.013 -2.142; H -5.684 1.634 -1.520; O -1.691 0.465 3.923; H -1.581 -0.513 3.885; H -2.621 0.604 4.157"}], "run_times": ["a search by a learned potential (OrbMol-v2, with a cheap continuum), with single points by B3LYP-D4 in C-PCM water in PySCF, 3 runs (3 to 13 atoms): 18 to 114 s each on 8 vCPUs (AMD EPYC).", "relaxation of the likeliest forms by B3LYP-D4 in C-PCM water, in PySCF, 3 runs (13 to 17 atoms): 57 to 466 s each on 8 vCPUs (AMD EPYC, Intel Xeon).", "a search by a learned potential (OrbMol-v2, with a cheap continuum), with single points and forces by B3LYP-D4 in C-PCM water in PySCF, 2 runs (16 to 23 atoms): 176 to 640 s each on 8 vCPUs (AMD EPYC).", "relaxation of the likeliest forms by B3LYP-D4 in C-PCM water, in PySCF, 2 runs (3 to 10 atoms): 17 to 96 s each on 4 vCPUs (AMD EPYC).", "vibrations by B3LYP-D4 in C-PCM water, in PySCF, 4 runs (3 to 10 atoms): 5 to 217 s each on 4 vCPUs (AMD EPYC).", "def2-TZVPD single points in PySCF, in four functionals in SMD water, and in ωB97M-V also in C-PCM and a vacuum, 13 runs (3 to 17 atoms): 11 to 651 s each on 4 vCPUs (AMD EPYC, Intel Xeon).", "vibrations by B3LYP-D4 in C-PCM water, in PySCF, 3 runs (13 to 17 atoms): 184 to 447 s each on 16 vCPUs (AMD EPYC, Intel Xeon).", "a search for forms with more bound waters by a learned potential (OrbMol-v2, with a cheap continuum), with single points by B3LYP-D4 in C-PCM water in PySCF, 2 runs (16 to 20 atoms): 39 to 40 s each on 8 vCPUs (AMD EPYC, Intel Xeon).", "a search of outer waters by a learned potential (OrbMol-v2, with a cheap continuum), 8 runs (46 to 53 atoms): 609 to 981 s each on 32 vCPUs (AMD EPYC, Intel Xeon).", "relaxation with outer waters by B3LYP-D4 in C-PCM water, in PySCF, 13 runs (46 to 53 atoms): 311 to 1,346 s each on 16 vCPUs (AMD EPYC, Intel Xeon).", "a search of outer waters by a learned potential (OrbMol-v2, with a cheap continuum), with a closed-shell stand-in for the centre, 5 runs (46 to 53 atoms): 725 to 1,657 s each on 32 vCPUs (AMD EPYC, Intel Xeon).", "def2-TZVPD single points in PySCF, in three functionals in SMD water, 7 runs (46 to 49 atoms): 587 to 1,210 s each on 16 vCPUs (AMD EPYC, Intel Xeon).", "vibrations with outer waters by B3LYP-D4 in C-PCM water, in PySCF, 9 runs (46 to 53 atoms): 984 to 4,435 s each on 32 vCPUs (AMD EPYC).", "def2-TZVPD single points in PySCF, in three functionals in SMD water (53 atoms): 927 s on 32 vCPUs (AMD EPYC)."]}